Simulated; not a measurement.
{"formula": "HfTi2SnC", "space_group": "P4/mmm", "property": "optical response and colour of a metal", "method": {"name": "r²SCAN", "program": "dft", "known_error": "In our tests on 21 metals, its reflectance near 633 nm missed the measured one by 4 percentage points in the median, but by 19 to 28 in copper, TiN and AuAl₂, and in an earlier test by 38 in VN."}, "notes": ["The spectrum is that of independent particles, without local fields or spin–orbit coupling. The free electrons' damping isn't calculated, but taken as 0.1 eV. The transitions between bands are smeared by 0.1 eV, and their lifetimes, which would smooth peaks and dips, are left out.", "A reflectance is a flat surface's at normal incidence, and the colour is that of its mirror reflection in daylight. They and ε are means over polarisations. The film is free-standing and has that mean ε, and the sunlight is AM1.5G. The sphere is far smaller than the wavelength, and a value for a range is a mean over photon energy. The dip is the lowest clear local minimum from 390 to 750 nm, and its place is only rough.", "These are the figures of the magnetic order that is given, and can change much with that order. The plasma energy and colour can be far off if the moments are false.", "The lowest plasmon is taken as the first energy at which ε₁ rises through zero with an ε₂ under 2, or under 5 if that zero is sharp. The strongest peak of energy loss can lie far higher. Over 8 eV ε₁ often grazes zero, so the plasmon can be many eV wide, and another zero could have counted. Its energy hasn't been tested against measurement."], "caution": "The crystal's structure or ground state is in some doubt; see the notes after the results.", "structure": {"cell": {"a": 4.219, "c": 4.568}, "sites": [["Hf", "1a", 0, 0, 0], ["Ti", "2e", 0, 0.5, 0.5], ["Sn", "1c", 0.5, 0.5, 0], ["C", "1b", 0, 0, 0.5]], "relaxed_in": "r²SCAN", "starting_structure": "a calculated one from the Alexandria database"}, "values": {"unscreened_plasma_energy_of_free_electrons_eV": 1.75, "polarisation_of_plasmon_and_onset": "across c", "lowest_plasmon_eV": 16.36, "interband_onset_eV": null, "reflectance_percent": {"450 nm": 42, "550 nm": 49, "633 nm": 46, "650 nm": 45}, "permittivity_at_633_nm": {"ε1": 9.7, "ε2": 17}, "dip_in_reflectance": {"wavelength_nm": 460, "reflectance_percent": 42}, "interband_ε2": {"0.5 eV": 59, "0.75 eV": 40, "1 eV": 29, "1.25 eV": 23, "1.5 eV": 18, "2 eV": 17, "3 eV": 17, "5 eV": 11}, "colour_CIELAB": {"L*": 75, "a*": -4, "b*": 5, "C*": 7}, "sunlight_absorbed_by_an_opaque_piece_percent": 50, "daylight_through_a_10_nm_film_percent": 23, "width_of_hyperbolic_range_eV": null, "absorption_of_a_small_sphere_in_water_um2_per_um3": {"400 to 700 nm": 12, "700 to 1350 nm": 5.7}, "mean_interband_ε2_from_800_to_2500_nm": 32}, "ground_state": {"method": "r²SCAN", "program": "dft", "energy_above_hull_meV_per_atom": 92, "magnetic_order": "antiferromagnetic"}, "notes_on_the_results": {"notes": ["The free electrons' plasma energy is 1.75 eV (1.8 across c and 1.5 along c). The plasmon is given for light polarised across c, where the crystal conducts best. That polarisation's ε₁ first rises through zero at 0.16 eV, but with an ε₂ of 148 that is too damped to count as a plasmon. The lowest zero that is sharp, or has little loss, is the plasmon at 16.36 eV.", "Up to 8 eV, the mean ε₂ of the transitions between bands has a local peak of 19 at 3.2 eV. For light polarised across c, the ε₂ of the transitions between bands is already over 1 at 0.3 eV, the lowest energy that is looked at, so no onset is given. A clear window, in which it stays under 1 just above the plasmon, is looked for only where the plasmon lies under 5 eV.", "At 633 nm, depending on the polarisation, it reflects 48% across c and 42% along c, a contrast of 5 points by the unrounded values.", "Between 0.5 and 5 eV, a small sphere of it in water absorbs with its most prominent peak at 2.60 eV, where its cross-section for each volume is 16 μm² per μm³ and ε is 3.3 + 13i for the polarisation that absorbs most. By 5 eV that cross-section has risen further, to 49. The sphere's plasmon needs ε₁ near −3.5 and a small ε₂.", "From 4.04 eV to 4.32 eV, ε₁ is negative for one polarisation and positive for another, and that is the widest of several such stretches. But to count as hyperbolic it has to be larger in size than ε₂ in both, and no such range is 0.05 eV wide. Within that stretch it comes nearest at 4.20 eV, where ε is −1.3 + 12i across c and 3.5 + 13i along c.", "The order of its spins splits polarisations that the structure makes alike, so its contrast between polarisations and any hyperbolic range may owe something to that order, and aren't given as values.", "The remaining notes are on the crystal's structure and ground state.", "Only some starts reach its moments, and DFT often gives such a metal moments that the real one lacks, so this one's may not be real."]}, "run_times": {"this_property": ["r²SCAN single point with independent-particle optics (10 atoms, 588 k-points, 294-point k-mesh for the optics, 148 bands, k·p interpolation between the k-points, spin-polarised): 56 s on 16 vCPUs (AMD EPYC)."]}}